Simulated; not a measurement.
{"formula": "CaTa4Se8", "space_group": "R-3m", "property": "electric field gradients and quadrupole couplings", "method": {"name": "r²SCAN", "program": "dft", "known_error": "In our tests on 74 crystals, 83 quadrupole couplings of various elements lay typically 10% from the measured ones, and within 25% four times in five, though small ones can be far off."}, "notes": ["The gradients are for atoms at rest. Vzz is the tensor's principal value of largest size. A coupling is the size of eQVzz/h, for the isotope's tabulated quadrupole moment Q (Stone, IAEA, INDC(NDS)-0833, 2021). A site's number counts its element's sites in the structure's order.", "Spin–orbit coupling is left out, which can move the gradients at and beside Ta. In our tests it moved some heavy elements' by next to nothing, and Bi's in Bi₂Se₃ by over half."], "values": {"sites": {"Ca": {"Vzz_1e21_V_per_m2": -1.21, "asymmetry": 0.0, "Vzz_axis": "along c", "isotope": "43Ca", "quadrupole_coupling_size_MHz": 1.19, "highest_NQR_line_MHz": 0.255}, "Ta1": {"Vzz_1e21_V_per_m2": -18.1, "asymmetry": 0.0, "isotope": "181Ta", "quadrupole_coupling_size_MHz": 1384, "highest_NQR_line_MHz": 297}, "Ta2": {"Vzz_1e21_V_per_m2": -17.6, "asymmetry": 0.06, "isotope": "181Ta", "quadrupole_coupling_size_MHz": 1347, "highest_NQR_line_MHz": 289}, "Se1": {"Vzz_1e21_V_per_m2": -2.78, "asymmetry": 0.0}, "Se2": {"Vzz_1e21_V_per_m2": -1.48, "asymmetry": 0.62}}}, "structure": {"cell": {"a": 7.047, "c": 21.794}, "sites": [["Ca", "3a", 0, 0, 0], ["Ta", "3b", 0, 0, 0.5], ["Ta", "9d", 0.5, 0, 0.5], ["Se", "6c", 0, 0, 0.2413], ["Se", "18h", 0.1639, 0.8361, 0.5751]], "relaxed_in": "r²SCAN", "starting_structure": "a calculated one from the Alexandria database"}, "ground_state": {"method": "r²SCAN", "program": "dft", "energy_above_hull_meV_per_atom": 105, "magnetic_order": "none"}, "notes_on_the_results": {"notes": ["At Ta1, Ta2, Se1 and Se2, a coarser mesh of k-points may change the gradient by up to a quarter, or by 0.04 × 10²¹ V/m² where it is small."]}, "run_times": {"this_property": ["r²SCAN single point with electric field gradients (13 atoms, 675 k-points): 18 s on 16 vCPUs (Intel Xeon).", "r²SCAN single point with electric field gradients (13 atoms, 320 k-points): 29 s on 4 vCPUs (Intel Xeon).", "Together these used 6.7 vCPU-minutes."]}}